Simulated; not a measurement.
{"formula": "BaLaAuS3", "space_group": "Cmcm", "property": "Seebeck coefficient against doping and temperature", "of": {"carriers": "electrons"}, "method": {"name": "Boltzmann equation at a constant relaxation time, on HSE06's bands with spin–orbit coupling, as our own script fitted them to its levels and r²SCAN's", "program": "The DFT code and BoltzTraP2 26.3.1", "known_error": "In our only tests with gaps over 1 eV in r²SCAN, on three oxides and TiCoSb, whose gaps reach 2.2 eV, it fell short of all 14 measured coefficients, typically by a third. Our checks add no k-points between the lines that a note describes, so a value can occasionally be off by several times what they show, above all where many bands cross near an edge, as in a supercell."}, "notes": ["Each mass is that of one parabolic band with as many electrons and the same conductivity or Seebeck coefficient.", "The values without an axis are for grains of all orientations side by side.", "While one sign of carrier conducts, the coefficient depends on how the relaxation time changes with energy, and not on its length. The second set of values has scattering in proportion to the density of states, which in doped crystals missed measurements by more, nearly always falling short, and sometimes had the wrong sign.", "Doping only moves the Fermi level in the static crystal's bands, which is crude at 10²¹ per cm³. Phonon drag and polarons are left out, and whether the crystal can be so doped or so heated isn't calculated.", "The remaining notes are on the crystal's structure and ground state.", "The gap in r²SCAN+rVV10 is typically 20 to 30% too narrow, by our tests."], "structure": {"cell": {"a": 4.206, "b": 13.653, "c": 10.687}, "sites": [["Ba", "4c", 0, 0.2531, 0.25], ["La", "4a", 0, 0, 0], ["Au", "4c", 0, 0.5342, 0.25], ["S", "4c", 0, 0.9215, 0.25], ["S", "8f", 0, 0.3591, 0.5608]], "relaxed_in": "r²SCAN+rVV10", "starting_structure": "a calculated one, made by putting other elements into a structure from the Materials Project or the Crystallography Open Database and relaxing it with the learned potential PET-OMat"}, "values": {"net_doping_per_cm3": [1e+18, 1e+19, 1e+20, 1e+21], "seebeck_coefficient_microvolt_per_K": {"300 K": [-496, -300, -126, -36], "600 K": [-593, -396, -209, -69], "900 K": [-651, -454, -261, -97]}, "seebeck_coefficient_with_scattering_by_density_of_states_microvolt_per_K": {"300 K": [-452, -257, -91, -17], "600 K": [-540, -343, -158, -33], "900 K": [-592, -394, -204, -52]}, "seebeck_coefficient_by_axis_microvolt_per_K": {"a": {"300 K": [-499, -304, -130, -39], "600 K": [-599, -402, -214, -77], "900 K": [-660, -462, -270, -109]}, "b": {"300 K": [-500, -305, -130, -27], "600 K": [-596, -398, -209, -52], "900 K": [-645, -447, -252, -71]}, "c": {"300 K": [-485, -289, -115, -35], "600 K": [-577, -380, -194, -62], "900 K": [-635, -437, -246, -84]}}, "conductivity_over_relaxation_time_1e18_per_ohm_m_s": {"300 K": [0.03, 0.3, 3.0, 32], "600 K": [0.031, 0.31, 3.1, 31], "900 K": [0.031, 0.31, 3.1, 30]}, "conductivity_over_relaxation_time_by_axis_1e18_per_ohm_m_s": {"a": {"300 K": [0.048, 0.48, 4.9, 57], "600 K": [0.05, 0.5, 5.1, 56], "900 K": [0.052, 0.52, 5.2, 54]}, "b": {"300 K": [0.021, 0.21, 2.2, 22], "600 K": [0.022, 0.22, 2.2, 21], "900 K": [0.022, 0.22, 2.2, 19]}, "c": {"300 K": [0.022, 0.22, 2.0, 17], "600 K": [0.02, 0.2, 1.9, 16], "900 K": [0.018, 0.18, 1.8, 15]}}, "fermi_level_above_the_conduction_band_bottom_eV": {"300 K": [-0.08, -0.02, 0.07, 0.32], "600 K": [-0.22, -0.1, 0.04, 0.31], "900 K": [-0.38, -0.2, -0.01, 0.3]}, "conductivity_mass_in_electron_masses": {"300 K": [0.93, 0.93, 0.93, 0.88], "600 K": [0.92, 0.92, 0.92, 0.91], "900 K": [0.92, 0.92, 0.92, 0.95]}, "seebeck_mass_in_electron_masses": {"300 K": [1.0, 1.0, 1.0, 1.2], "600 K": [1.1, 1.1, 1.1, 1.2], "900 K": [1.1, 1.1, 1.1, 1.1]}, "highest_power_factor_over_relaxation_time_1e10_W_per_m_K2_s": {"300 K": 5.6, "600 K": 17, "900 K": 30}, "doping_at_that_power_factor_per_cm3": {"300 K": 5e+20, "600 K": 5e+20, "900 K": 5e+20}, "seebeck_coefficient_at_that_power_factor_microvolt_per_K": {"300 K": -58, "600 K": -110, "900 K": -138}, "with_a_coefficient_of_at_least_100_microvolt_per_K": {"highest_power_factor_over_relaxation_time_1e10_W_per_m_K2_s": {"300 K": 4.9}, "doping_at_that_power_factor_per_cm3": {"300 K": 1e+20}, "seebeck_coefficient_at_that_power_factor_microvolt_per_K": {"300 K": -113}}, "gap_of_these_bands_eV": 2.51}, "ground_state": {"method": "r²SCAN+rVV10", "program": "dft", "energy_above_hull_meV_per_atom": 27, "magnetic_order": "none"}, "notes_on_the_results": {"notes": ["The bands are r²SCAN's, corrected by a fit to HSE06's own levels at 50 k-points. Near the edges the fit misses a point that is left out of it by about 9 meV, on average.", "The bands have a gap of 2.51 eV, against a gap of 2.04 eV in r²SCAN with spin–orbit coupling. HSE06 places f bands only roughly, so these results would be unreliable if the narrow f bands of La lay near a band edge, which this calculation doesn't tell.", "Within 0.3 eV of their bottom, the conduction bands have minima at the zone-boundary point k = (0, 1, 0) (one valley) and at Γ (one valley, 0.18 eV higher). Here k is in the reciprocal axes of the conventional cell. Valleys with a barrier of under 15 meV between them count as one. Where two bands cross, the interpolation can make the crossing look like a valley.", "The sums count the calculated bands' states within 1.2 eV of the band edges, with BoltzTraP2's limit on the Fermi function's argument (fd._FD_XMAX) set to 60. For the second set, our script finds the mean squared velocity at each energy in bins of 0.005 meV, on up to eight randomly shifted k-meshes.", "BoltzTraP2 interpolated the bands from 335 k-points that symmetry leaves distinct, and misses further points near the edges by about 1 meV. The crystal's lattice planes lie up to 10.7 Å apart, so each k-point near a band edge was put on a line of 12 across the zone, at right angles to those planes. As a check, the sums were repeated with lines of half as many, and with a Fourier series that is smoother from one line to the next, each time with other random shifts. That changes the given tables of Seebeck coefficients and conductivities by 2% or less, with a coefficient's size taken as at least 86 μV/K and at most 500.", "The highest power factor is sought among the dopings of 10¹⁷ to 10²¹ per cm³ that give the coefficient the carriers' own sign, and leave the Fermi level within 0.5 eV of the gap. At 300 K its coefficient is under 100 μV/K in size, so the carriers' own conduction of heat would leave a poor thermoelectric."]}, "run_times": {"this_property": ["r²SCAN single point, 2 runs (12 atoms): 6 s (48 k-points) and 18 s (144 k-points) on 4 vCPUs.", "r²SCAN single point with band energies, 2 runs (12 atoms, 48 k-points): 8 s (bands at 8 k-points) and 19 s (bands at 52 k-points) on 4 vCPUs.", "r²SCAN+SOC single point with band energies, 5 runs (12 atoms, 48 k-points): from 13 s (bands at 6 k-points) to 52 s (bands at 85 k-points) on 16 vCPUs, summing to 2.1 min.", "Gaussian-process model of a hybrid's correction to the bands, 4 runs: 1 to 2 s each on 4 vCPUs (AMD EPYC), summing to 7 s.", "HSE06+SOC single point with band energies, 3 runs (12 atoms, 12 k-points, light settings): from 2.4 min (bands at 13 k-points) to 4.7 min (bands at 18 k-points) on 16 vCPUs (Intel Xeon), summing to 11 min.", "r²SCAN+SOC single point with band energies, 2 runs (12 atoms, 48 k-points): 1.7 min (bands at 100 k-points) and 1.8 min (bands at 101 k-points) on 16 vCPUs (Intel Xeon).", "BoltzTraP2, band interpolation and Boltzmann transport, 3 runs (12 atoms, 11 bands): from 12 s (335 irreducible k-points) to 13 s (228 irreducible k-points) on 4 vCPUs (AMD EPYC), summing to 37 s.", "BoltzTraP2, band interpolation and search for valleys (12 atoms, 11 bands, 140 irreducible k-points): 3 s on 4 vCPUs (AMD EPYC).", "Together these used 4.4 vCPU-hours."]}}